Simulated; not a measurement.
{"formula": "C11H19NO6", "space_group": "P-1", "property": "electric field gradients and quadrupole couplings", "method": {"name": "r²SCAN+rVV10", "program": "dft", "known_error": "In our tests on 74 crystals, 83 quadrupole couplings of various elements lay typically 10% from the measured ones, and within 25% four times in five, though small ones can be far off."}, "notes": ["The gradients are for atoms at rest. Vzz is the tensor's principal value of largest size. A coupling is the size of eQVzz/h, for the isotope's tabulated quadrupole moment Q (Stone, IAEA, INDC(NDS)-0833, 2021). A site's number counts its element's sites in the structure's order.", "Our tests had no ²H, and no ¹⁴N in a molecule. Where water or a CH₃, NH₃ or NH₄ group turns, a measured coupling is an average, and can be far smaller.", "The remaining notes are on the crystal's structure and ground state.", "In a crystal of molecules, the gap in r²SCAN+rVV10 was typically 35 to 45% narrower than by G₀W₀ in our tests."], "caution": "Some of these results are doubtful; see the notes after them.", "structure": {"cell": {"a": 7.445, "b": 8.403, "c": 9.484, "alpha": 91.47, "beta": 94.13, "gamma": 96.94}, "sites": [["C", "2i", 0.1241, 0.1499, 0.3057], ["C", "2i", 0.1764, 0.3253, 0.8063], ["C", "2i", 0.2004, 0.0111, 0.3772], ["C", "2i", 0.213, 0.1531, 0.8221], ["C", "2i", 0.2224, 0.6006, 0.9253], ["C", "2i", 0.2275, 0.5732, 0.6638], ["C", "2i", 0.2515, 0.4254, 0.9398], ["C", "2i", 0.253, 0.3949, 0.6731], ["C", "2i", 0.2808, 0.7013, 0.0608], ["C", "2i", 0.2998, 0.6398, 0.5306], ["C", "2i", 0.3101, 0.67, 0.7958], ["H", "2i", -0.0064, 0.1647, 0.3464], ["H", "2i", 0.028, 0.3237, 0.7979], ["H", "2i", 0.0755, 0.6076, 0.9084], ["H", "2i", 0.0808, 0.5794, 0.6525], ["H", "2i", 0.1019, 0.1282, 0.1914], ["H", "2i", 0.1082, 0.8998, 0.3592], ["H", "2i", 0.1901, 0.3757, 0.0323], ["H", "2i", 0.1873, 0.3284, 0.5792], ["H", "2i", 0.2046, -0.013, 0.9612], ["H", "2i", 0.215, 0.2614, 0.3271], ["H", "2i", 0.2261, 0.0341, 0.4911], ["H", "2i", 0.2663, 0.6102, 0.3245], ["H", "2i", 0.2906, 0.7961, 0.7867], ["H", "2i", 0.3544, 0.9435, 0.213], ["H", "2i", 0.397, 0.4174, 0.9557], ["H", "2i", 0.3975, 0.3816, 0.6761], ["H", "2i", 0.4298, 0.8927, 0.3734], ["H", "2i", 0.4567, 0.6629, 0.8079], ["H", "2i", 0.4668, 0.084, 0.3338], ["O", "2i", 0.1643, 0.0952, 0.9435], ["O", "2i", 0.2145, 0.5694, 0.415], ["O", "2i", 0.2797, 0.076, 0.733], ["O", "2i", 0.2865, 0.8521, 0.055], ["O", "2i", 0.3173, 0.6297, 0.1721], ["O", "2i", 0.4249, 0.7494, 0.5285], ["N", "2i", 0.3749, 0.9826, 0.32]], "relaxed_in": "r²SCAN+rVV10", "starting_structure": "a measured one from the Crystallography Open Database"}, "values": {"sites": {"C1": {"Vzz_1e21_V_per_m2": 0.91, "asymmetry": 0.36}, "C2": {"Vzz_1e21_V_per_m2": 0.57, "asymmetry": 0.28}, "C3": {"Vzz_1e21_V_per_m2": 3.58, "asymmetry": 0.24}, "C4": {"Vzz_1e21_V_per_m2": 3.98, "asymmetry": 0.83}, "C5": {"Vzz_1e21_V_per_m2": 0.37, "asymmetry": 0.62}, "C6": {"Vzz_1e21_V_per_m2": 0.81, "asymmetry": 0.69}, "C7": {"Vzz_1e21_V_per_m2": -0.9, "asymmetry": 0.92}, "C8": {"Vzz_1e21_V_per_m2": 0.98, "asymmetry": 0.97}, "C9": {"Vzz_1e21_V_per_m2": 4.07, "asymmetry": 0.4}, "C10": {"Vzz_1e21_V_per_m2": 4.2, "asymmetry": 0.83}, "C11": {"Vzz_1e21_V_per_m2": -0.91, "asymmetry": 0.46}, "H1": {"Vzz_1e21_V_per_m2": 2.84, "asymmetry": 0.04, "isotope": "2H", "quadrupole_coupling_size_MHz": 0.196, "highest_NQR_line_MHz": 0.149}, "H2": {"Vzz_1e21_V_per_m2": 2.62, "asymmetry": 0.0, "isotope": "2H", "quadrupole_coupling_size_MHz": 0.181, "highest_NQR_line_MHz": 0.136}, "H3": {"Vzz_1e21_V_per_m2": 2.62, "asymmetry": 0.01, "isotope": "2H", "quadrupole_coupling_size_MHz": 0.181, "highest_NQR_line_MHz": 0.136}, "H4": {"Vzz_1e21_V_per_m2": 2.59, "asymmetry": 0.03, "isotope": "2H", "quadrupole_coupling_size_MHz": 0.179, "highest_NQR_line_MHz": 0.136}, "H5": {"Vzz_1e21_V_per_m2": 2.72, "asymmetry": 0.04, "isotope": "2H", "quadrupole_coupling_size_MHz": 0.188, "highest_NQR_line_MHz": 0.142}, "H6": {"Vzz_1e21_V_per_m2": 2.72, "asymmetry": 0.06, "isotope": "2H", "quadrupole_coupling_size_MHz": 0.188, "highest_NQR_line_MHz": 0.144}, "H7": {"Vzz_1e21_V_per_m2": 2.82, "asymmetry": 0.01, "isotope": "2H", "quadrupole_coupling_size_MHz": 0.195, "highest_NQR_line_MHz": 0.147}, "H8": {"Vzz_1e21_V_per_m2": 2.78, "asymmetry": 0.03, "isotope": "2H", "quadrupole_coupling_size_MHz": 0.192, "highest_NQR_line_MHz": 0.146}, "H9": {"Vzz_1e21_V_per_m2": 2.54, "asymmetry": 0.11, "isotope": "2H", "quadrupole_coupling_size_MHz": 0.176, "highest_NQR_line_MHz": 0.137}, "H10": {"Vzz_1e21_V_per_m2": 2.75, "asymmetry": 0.03, "isotope": "2H", "quadrupole_coupling_size_MHz": 0.19, "highest_NQR_line_MHz": 0.144}, "H11": {"Vzz_1e21_V_per_m2": 2.57, "asymmetry": 0.07, "isotope": "2H", "quadrupole_coupling_size_MHz": 0.178, "highest_NQR_line_MHz": 0.137}, "H12": {"Vzz_1e21_V_per_m2": 2.21, "asymmetry": 0.11, "isotope": "2H", "quadrupole_coupling_size_MHz": 0.153, "highest_NQR_line_MHz": 0.118}, "H13": {"Vzz_1e21_V_per_m2": 2.66, "asymmetry": 0.01, "isotope": "2H", "quadrupole_coupling_size_MHz": 0.184, "highest_NQR_line_MHz": 0.138}, "H14": {"Vzz_1e21_V_per_m2": 2.05, "asymmetry": 0.02, "isotope": "2H", "quadrupole_coupling_size_MHz": 0.142, "highest_NQR_line_MHz": 0.107}, "H15": {"Vzz_1e21_V_per_m2": 2.74, "asymmetry": 0.04, "isotope": "2H", "quadrupole_coupling_size_MHz": 0.189, "highest_NQR_line_MHz": 0.144}, "H16": {"Vzz_1e21_V_per_m2": 2.7, "asymmetry": 0.04, "isotope": "2H", "quadrupole_coupling_size_MHz": 0.186, "highest_NQR_line_MHz": 0.142}, "H17": {"Vzz_1e21_V_per_m2": 2.87, "asymmetry": 0.02, "isotope": "2H", "quadrupole_coupling_size_MHz": 0.199, "highest_NQR_line_MHz": 0.15}, "H18": {"Vzz_1e21_V_per_m2": 2.67, "asymmetry": 0.02, "isotope": "2H", "quadrupole_coupling_size_MHz": 0.184, "highest_NQR_line_MHz": 0.139}, "H19": {"Vzz_1e21_V_per_m2": 2.98, "asymmetry": 0.03, "isotope": "2H", "quadrupole_coupling_size_MHz": 0.206, "highest_NQR_line_MHz": 0.156}, "O1": {"Vzz_1e21_V_per_m2": 12.7, "asymmetry": 0.24, "isotope": "17O", "quadrupole_coupling_size_MHz": 7.85, "highest_NQR_line_MHz": 2.33}, "O2": {"Vzz_1e21_V_per_m2": 12.4, "asymmetry": 0.09, "isotope": "17O", "quadrupole_coupling_size_MHz": 7.7, "highest_NQR_line_MHz": 2.31}, "O3": {"Vzz_1e21_V_per_m2": -14.8, "asymmetry": 0.08, "isotope": "17O", "quadrupole_coupling_size_MHz": 9.16, "highest_NQR_line_MHz": 2.74}, "O4": {"Vzz_1e21_V_per_m2": -11.3, "asymmetry": 0.77, "isotope": "17O", "quadrupole_coupling_size_MHz": 7.01, "highest_NQR_line_MHz": 1.93}, "O5": {"Vzz_1e21_V_per_m2": -13.8, "asymmetry": 0.52, "isotope": "17O", "quadrupole_coupling_size_MHz": 8.57, "highest_NQR_line_MHz": 2.46}, "O6": {"Vzz_1e21_V_per_m2": -13.9, "asymmetry": 0.22, "isotope": "17O", "quadrupole_coupling_size_MHz": 8.63, "highest_NQR_line_MHz": 2.57}, "N": {"Vzz_1e21_V_per_m2": 2.32, "asymmetry": 0.72, "Vzz_axis": "towards a neighbouring C", "isotope": "14N", "quadrupole_coupling_size_MHz": 1.14, "highest_NQR_line_MHz": 1.07}}}, "ground_state": {"method": "r²SCAN+rVV10", "program": "dft", "energy_above_hull_meV_per_atom": 96, "magnetic_order": "none"}, "notes_on_the_results": {"notes": ["By Löwdin's projections, N's p orbital along the axis of Vzz holds 1.26 electrons, and the two across it 1.41 each on average. These counts move charge from anions to cations, so they compare only between sites with like neighbours, and to about 0.03 electron. In our tests an imbalance of under 0.2 electron followed the gradient poorly.", "Where the asymmetry is near 1, Vzz's sign and axis say little."]}, "run_times": {"this_property": ["r²SCAN+rVV10 single point with electric field gradients (74 atoms, 72 k-points): 16 s on 16 vCPUs (AMD EPYC).", "r²SCAN+rVV10 single point (74 atoms, 72 k-points): 43 s on 16 vCPUs (Intel Xeon).", "Together these used 16 vCPU-minutes."]}}